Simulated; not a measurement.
{"formula": "Ca3Zn4Ge2", "space_group": "C2/m", "property": "optical response and colour of a metal", "method": {"name": "r²SCAN", "program": "dft", "known_error": "In our tests on 21 metals, its reflectance near 633 nm missed the measured one by 4 percentage points in the median, but by 19 to 28 in copper, TiN and AuAl₂, and in an earlier test by 38 in VN."}, "notes": ["The spectrum is that of independent particles, without local fields or spin–orbit coupling. The free electrons' damping isn't calculated, but taken as 0.1 eV. The transitions between bands are smeared by 0.1 eV, and their lifetimes, which would smooth peaks and dips, are left out.", "A reflectance is a flat surface's at normal incidence, and the colour is that of its mirror reflection in daylight. They and ε are means over polarisations. The film is free-standing and has that mean ε, and the sunlight is AM1.5G. The sphere is far smaller than the wavelength, and a value for a range is a mean over photon energy.", "The lowest plasmon is taken as the first energy at which ε₁ rises through zero with an ε₂ under 2, or under 5 if that zero is sharp. The strongest peak of energy loss can lie far higher. Over 8 eV ε₁ often grazes zero, so the plasmon can be many eV wide, and another zero could have counted. Its energy hasn't been tested against measurement."], "values": {"unscreened_plasma_energy_of_free_electrons_eV": 3.79, "least_unscreened_plasma_energy_over_polarisations_eV": 3.05, "polarisation_of_plasmon_and_onset": "in the direction in which the crystal conducts best", "lowest_plasmon_eV": 13.07, "interband_onset_eV": null, "reflectance_percent": {"450 nm": 52, "550 nm": 59, "633 nm": 60, "650 nm": 60}, "permittivity_at_633_nm": {"ε1": -2.6, "ε2": 20}, "interband_ε2": {"0.5 eV": 12, "0.75 eV": 13, "1 eV": 14, "1.25 eV": 26, "1.5 eV": 28, "2 eV": 19, "3 eV": 8.9, "5 eV": 6.0}, "plasmonic_quality_−ε1/ε2_at_633_nm": 0.13, "colour_CIELAB": {"L*": 81, "a*": -1, "b*": 6, "C*": 6}, "sunlight_absorbed_by_an_opaque_piece_percent": 45, "daylight_through_a_10_nm_film_percent": 26, "width_of_hyperbolic_range_eV": 0.0, "absorption_of_a_small_sphere_in_water_um2_per_um3": {"400 to 700 nm": 23, "700 to 1350 nm": 4.5}, "mean_interband_ε2_from_800_to_2500_nm": 19}, "structure": {"cell": {"a": 10.932, "b": 4.295, "c": 8.538, "beta": 106.7}, "sites": [["Ca", "2a", 0, 0, 0], ["Ca", "4i", 0.3293, 0, 0.3394], ["Zn", "4i", 0.0482, 0, 0.3847], ["Zn", "4i", 0.2778, 0, 0.9428], ["Ge", "4i", 0.3929, 0, 0.7279]], "relaxed_in": "r²SCAN", "starting_structure": "a calculated one from the Alexandria database"}, "ground_state": {"method": "r²SCAN", "program": "dft", "energy_above_hull_meV_per_atom": 20, "magnetic_order": "none"}, "notes_on_the_results": {"notes": ["The free electrons' plasma energy is 3.79 eV (4.4 nearly perpendicular to the bc plane, 3.8 along b and 3.1 at 8° from c). The plasmon is given for light polarised in the direction in which the crystal conducts best. That polarisation's ε₁ first rises through zero at 0.96 eV, but with an ε₂ of 16 that is too damped to count as a plasmon. The lowest zero that is sharp, or has little loss, is the plasmon at 13.07 eV.", "Up to 8 eV, the mean ε₂ of the transitions between bands has local peaks of 30 at 1.4 eV and 9.7 at 3.9 eV. For light polarised in the direction in which the crystal conducts best, the ε₂ of the transitions between bands is already over 1 at 0.3 eV, the lowest energy that is looked at, so no onset is given. A clear window, in which it stays under 1 just above the plasmon, is looked for only where the plasmon lies under 5 eV.", "At 633 nm, by axis, ε is −11 + 12i at 48° from a, 1.3 + 23i at 31° from c and 2.0 + 24i along b. Depending on the polarisation, the reflectance runs from 55 to 68%, a contrast of 13 points.", "The absorption of a small sphere of it in water has no strong, clear peak between 0.5 and 5 eV, but rises to 80 μm² per μm³ by 5 eV. The sphere's plasmon needs ε₁ near −3.5 and a small ε₂.", "From 3.21 eV to 4.94 eV, ε₁ is negative for one polarisation and positive for another, and that is the widest of several such stretches. But to count as hyperbolic it has to be larger in size than ε₂ in both, and no such range is 0.05 eV wide. Within that stretch it comes nearest at 3.92 eV, where ε is −2.4 + 11i along b and 0.84 + 5.7i at 44° from a."]}, "run_times": {"this_property": ["r²SCAN single point with independent-particle optics (9 atoms, 375 k-points, 124 bands, k·p interpolation between the k-points): 37 s on 16 vCPUs (AMD EPYC)."]}}